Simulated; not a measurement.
{"property": "capture of carriers at a defect's level", "host": "rock-salt MgO", "formula": "MgO", "space_group": "Fm-3m", "defect": "Os on a site of Mg", "symbol": "Os_Mg", "level": "(+2/+1)", "series": ["Capture at the levels of Os_Mg in rock-salt MgO", "Capture at the (+2/+1) level of Os_Mg in rock-salt MgO, alone and with a neighbouring defect", "Capture at the (+2/+1) level of defects on a site of Mg in rock-salt MgO", "Capture at the (+2/+1) level of Os on a cation's site, in several hosts"], "method": "Every value is calculated by DFT, and not measured, in our plane-wave PAW DFT code. Each is under its method's name: the screened hybrid HSE06; DD-r²SCAN, which is r²SCAN with a share of 1/ε∞ = 0.333 of unscreened exact exchange; the middle-range hybrid HISS; or plain r²SCAN, whose gap is too narrow. The cell has 160 sites, on r²SCAN's lattice, with one mean-value k-point and smooth cutoffs centred on 510 eV (HSE06 and HISS) and 540 eV (DD-r²SCAN and r²SCAN). Each charge's start came from a search of many sites, shapes and spins in r²SCAN and HSE06. HSE06 relaxed those starts. To find two states that a downhill path joins, one charge's structure is then given the other charge and relaxed. Each method relaxed both states at those spins, and followed each along the line through the minima, with closed shells kept unpolarised. Lower electronic states were searched for at both minima's structures, and not at the other points. The points take a looser SCF tolerance than the default, which moved a test's energy by under 0.2 meV. Where the carrier leaves its orbital on the defect, the difference of the two curves is extended as a straight line. Levels have Kumagai and Oba's correction (Phys. Rev. B 89, 195205), and count from that method's own band edges. The ions beyond the cell are added, as a second vibration that a point charge displaces, to the relaxation energies, Huang–Rhys factors, light, barriers and cross-sections. Cross-sections follow Alkauskas, Yan and Van de Walle (Phys. Rev. B 90, 075202), on each method's anharmonic curves. All take HSE06's electron–phonon coupling with the bands within 26 meV of the edge, uncorrected for the cell's charge, and a point charge's Sommerfeld factor at HSE06's harmonic mean mass. That analysis is by our own code. There is no spin–orbit coupling, dispersion term, vibrational entropy or narrowing of the gap by vibrations.", "lab_check": {"result": "This kind missed most of the marks that were set before it was compared with measurements. Only its levels passed. The figures are HSE06's, mostly for Si, Ge and GaN, and no gate oxide or silicon nitride was checked.", "levels": "Passed in HSE06 and DD-r²SCAN, and missed in the other two. 55 of 57 were found, and missed by 0.13 eV on average (10% of the gap), and by up to 0.67. DD-r²SCAN's missed by 0.13, HISS's by 0.18 and r²SCAN's by 0.28. Differences within a host missed by 0.14 eV, which is 90% of their mean size, though those over 0.2 eV had the right sign in 93% of pairs. The only three in oxides (Ga₂O₃ and ZnO) were all about 0.4 eV too shallow (34 to 71% of their depth). HSE06's gaps of GaN and AlN are 8% too narrow, and the other hybrids' 5 to 16% too wide. Oxides' gaps may be further off.", "relaxation_energies": "Missed. 20 were too large by 0.17 eV on average (53% of the measured mean), as an offset and not a factor, and the other hybrids' were larger still. In GaN about 0.07 eV of that comes from how the measured ones are defined. Changes within a host were good to 28%, and those over 0.1 eV had the right sign in 96% of pairs. Ten phonon energies were 37% too low, largely as they leave out the ions beyond the cell.", "light": "Missed. All 16 energies were too low, by 0.45 eV on average (17%; DD-r²SCAN's missed by 12% and HISS's by 11%) and by up to 1.3 in ZnO, though changes over 0.2 eV within a host all had the right sign. Ten widths in GaN were within 11% on average, but their order was unreliable.", "cross_sections": "Missed badly. 30 of 44 got a value. The 16 that release under three times their relaxation energy were off by a median factor of 10, and by up to 10⁵. The other 14 were off by a median factor of about 6,000, and by up to 10¹⁰ or more, nearly all too low, as were all 7 at attractive centres.", "barriers": "Missed. The cross-sections' own had a value for only 11, which missed by 0.02 eV on average, or as much as their size. Of the 16 classical barriers on the curves, 8 were under 0.1 eV, and the rest were 0.12 to 2.3 eV. So a high barrier or a small cross-section here doesn't show that the real capture is slow."}, "known_error": "A random sample, of 69 levels of 25 defects, was repeated in HSE06 in a cell about twice as large, at one k-point. In gaps over 2 eV the levels moved by 0.3% of the gap on average, the relaxation energies by 1.5% of their mean and the barriers by 5% of theirs. In narrower gaps those were 1.3%, 7% and 27%, the last mostly in a few cases. Cross-sections typically moved under twofold, but at worst by over 10⁵ (in Ge). By the later, fuller set of those repeats, about one in nine distances between the minima, and one in seven Huang–Rhys factors, moved by 10% or more. Searching 26 crossings in all coordinates changed their barriers by about 20% of their mean, and lowered 5 by over 0.1 eV. In a small cell, VASP's HSE06 repeated 172 sums of the two relaxation energies to 0.3% of their mean in the wider gaps, and to 0.5% in the narrower. In one more it ended in another electronic state, and was 55% higher. A barrier that rests on an extended curve is rough. Searching 47 defects again, with three times the random moves, found a state that was over 0.1 eV lower at 5 of their 154 stable charges (3%), all in oxides.", "definitions": "Q is the mass-weighted distance along the straight line from the higher charge's minimum (x = 0) to the lower's (x = 1). A charge's relaxation energy is its energy at the other's structure above its own minimum. Its phonon energy is from the cell's curvature along Q about that minimum, and its Huang–Rhys factor counts the phonons in its relaxation. A barrier on the curves is the least classical energy at which the two states meet, with the carrier at its band's edge. Tunnelling or a crossing off the line can make a real activation energy far lower, and a repulsive centre's field adds to it. Marcus's is (released − λ)²/4λ, for the mean relaxation energy λ, where the two are within twofold. A capture is inverted if it releases more than the final charge's relaxation energy. Light's energies are vertical ones, between the level and that band's edge. They're given where they lie in the gap and both charges keep the carrier on the defect, and don't show that it glows. A width is at half height, for a Gaussian. It takes one vibration along the line for all those in the cell, and so is narrower than they would give wherever soft and stiff ones both take part. A cross-section is for direct capture by many phonons alone, into one final structure, and is the coefficient over √(3kT/m), with the density-of-states mass. It leaves out capture through excited or hydrogen-like states, other vibrations, Auger capture and light, so a real one can be far larger. The carrier is taken to be in its band, though many oxides trap holes by themselves. A host's atom between the sites, with an empty site beside it, has sometimes just swung aside by about 1 Å, with its bonds whole. A small v is a vacancy.", "notes_with_values_in_HSE06_unless_they_name_another_method": ["Some of these results are doubtful; see the notes after them."], "band_gap_eV": {"HSE06": 6.54, "DD-r²SCAN": 8.62, "HISS": 7.81, "r²SCAN": 5.69}, "level_above_valence_band_eV": {"HSE06": 2.5, "DD-r²SCAN": 3.53, "HISS": 3.04, "r²SCAN": 1.82}, "distance_between_the_minima_u½Å": {"HSE06": 1.04, "DD-r²SCAN": 1.07, "HISS": 1.05, "r²SCAN": 1.03}, "longest_move_of_an_atom_Å": {"HSE06": 0.1, "DD-r²SCAN": 0.1, "HISS": 0.1, "r²SCAN": 0.1}, "part_of_each_relaxation_energy_from_ions_beyond_the_cell_eV": 0.42, "states": [{"charge": 2, "net_spin_μB": 2, "structure_in_HSE06": "One Os lies on a 6-fold site of Mg, with 6 O at 1.98 to 2.05 Å.", "relaxation_energy_eV": {"HSE06": 1.16, "DD-r²SCAN": 1.24, "HISS": 1.24, "r²SCAN": 1.09}, "phonon_energy_meV": {"HSE06": 78, "DD-r²SCAN": 80, "HISS": 81, "r²SCAN": 77}, "Huang_Rhys_factor": {"HSE06": 14.0, "DD-r²SCAN": 15.0, "HISS": 15.0, "r²SCAN": 13.0}}, {"charge": 1, "net_spin_μB": 1, "structure_in_HSE06": "One Os lies on a 6-fold site of Mg, with 6 O at 2.08 to 2.14 Å.", "relaxation_energy_eV": {"HSE06": 1.18, "DD-r²SCAN": 1.25, "HISS": 1.26, "r²SCAN": 1.14}, "phonon_energy_meV": {"HSE06": 76, "DD-r²SCAN": 78, "HISS": 79, "r²SCAN": 75}, "Huang_Rhys_factor": {"HSE06": 15.0, "DD-r²SCAN": 15.0, "HISS": 15.0, "r²SCAN": 14.0}}], "electron_capture": {"reaction": "Os_Mg(+2) + e⁻ → Os_Mg(+1)", "centre": "attractive", "energy_released_eV": {"HSE06": 4.04, "DD-r²SCAN": 5.09, "HISS": 4.77, "r²SCAN": 3.88}, "barrier_rests_on_an_extended_curve_in": "HSE06, DD-r²SCAN, HISS and r²SCAN", "barrier_on_the_curves_eV": {"DD-r²SCAN": "over 2.5", "HISS": "over 2.5"}, "Marcus's_barrier_eV": {"HSE06": 1.76, "DD-r²SCAN": "over 2.5", "HISS": 2.48, "r²SCAN": 1.71}, "emitted_light_eV": {"HSE06": 2.86, "DD-r²SCAN": 3.84, "HISS": 3.51, "r²SCAN": 2.74}, "its_width_at_0_K_eV": {"r²SCAN": 0.7}, "absorbed_light_that_frees_the_carrier_eV": {"HSE06": 5.19, "DD-r²SCAN": 6.33, "HISS": 6.01, "r²SCAN": 4.97}, "doubts_on_the_cross_section": "In HSE06 the capture releases over three times its relaxation energy, where one vibration gives far too little, and other routes usually take over. The coupling along the line is very weak, as it is where symmetry forbids it, so other vibrations, or a band just past the edge, may carry the capture. The coupling was taken at a minimum beyond the stretch over which the curves follow one orbital, so it may be another orbital's. The coupling is that of one of several orbitals of nearly the same energy, so the carrier's own may differ. An attractive centre often captures much faster through its hydrogen-like states.", "direct_multiphonon_cross_section_at_300_K_cm²": {"HSE06": "under 1e-24", "DD-r²SCAN": "under 1e-24", "HISS": "under 1e-24", "r²SCAN": "under 1e-24"}, "in_HSE06": {"coupling_eV_per_u½Å": 0.0, "coupling_taken_at": "Os_Mg(+2)", "Sommerfeld_factor_at_300_K": 20.0}}, "hole_capture": {"reaction": "Os_Mg(+1) + h⁺ → Os_Mg(+2)", "centre": "repulsive", "energy_released_eV": {"HSE06": 2.5, "DD-r²SCAN": 3.53, "HISS": 3.04, "r²SCAN": 1.82}, "barrier_rests_on_an_extended_curve_in": "HSE06, DD-r²SCAN and HISS", "Marcus's_barrier_eV": {"HSE06": 0.38, "DD-r²SCAN": 1.05, "HISS": 0.65, "r²SCAN": 0.11}, "emitted_light_eV": {"HSE06": 1.35, "DD-r²SCAN": 2.29, "HISS": 1.8, "r²SCAN": 0.72}, "absorbed_light_that_frees_the_carrier_eV": {"HSE06": 3.68, "DD-r²SCAN": 4.78, "HISS": 4.3, "r²SCAN": 2.95}, "doubts_on_the_cross_section": "The coupling along the line is very weak, as it is where symmetry forbids it, so other vibrations, or a band just past the edge, may carry the capture. The coupling was taken at a minimum beyond the stretch over which the curves follow one orbital, so it may be another orbital's.", "direct_multiphonon_cross_section_at_300_K_cm²": {"HSE06": "under 1e-24", "DD-r²SCAN": "under 1e-24", "HISS": "under 1e-24", "r²SCAN": 1.9e-24}, "in_HSE06": {"coupling_eV_per_u½Å": 0.0001, "coupling_taken_at": "Os_Mg(+2)", "Sommerfeld_factor_at_300_K": 0.0013}}, "agreement_between_methods": {"the_level_lies": {"in the gap's lower half": "HSE06, DD-r²SCAN, HISS and r²SCAN"}, "the_lower_barrier_on_the_curves_is": {"the hole's": "HSE06, DD-r²SCAN, HISS and r²SCAN"}, "the_electron's_capture_is": {"inverted": "HSE06, DD-r²SCAN, HISS and r²SCAN"}, "the_hole's_capture_is": {"inverted": "HSE06, DD-r²SCAN, HISS and r²SCAN"}, "range_of_λ_among_the_hybrids_as_percent_of_its_mean": 6}, "atoms_in_HSE06": {"orbital_that_takes_the_carrier": "By Löwdin's projections at x = 0.5 and one k-point, which can make like atoms differ, it has 75% on Os1 (mostly d), 6% on O2 (mostly p) and 6% on O1 (mostly p), and 0% on the half of the atoms that is furthest from the defect.", "bonds_and_near_distances_that_change_most_Å_from_+2_to_+1": ["O1–Mg4 2.295 → 2.162", "Mg3–O2 2.295 → 2.163", "O3–Mg1 2.207 → 2.102", "Mg2–O5 2.206 → 2.102", "O1–Os1 1.978 → 2.075", "O2–Os1 1.978 → 2.075"], "columns": "atom | place at x = 0, in Å from the defect's middle | move to x = 1, in Å | moments at x = 0 and 1, in μB | Bader charges likewise", "nearest_atoms": ["Os1 | 0.00 0.00 0.00 | 0.00 0.00 0.00 | 1.46 0.77 | 1.94 1.46", "O1 | 0.00 -1.98 0.00 | 0.00 -0.10 0.00 | 0.13 0.05 | -1.49 -1.56", "O2 | 0.00 1.98 0.00 | 0.00 0.10 0.00 | 0.13 0.05 | -1.49 -1.56", "O3 | 2.05 0.00 0.00 | 0.08 0.00 0.00 | 0.04 0.00 | -1.52 -1.58", "O4 | 0.00 0.00 2.05 | 0.00 0.00 0.02 | 0.04 0.05 | -1.52 -1.56", "O5 | -2.05 0.00 0.00 | -0.08 0.00 0.00 | 0.04 0.00 | -1.52 -1.58", "O6 | 0.00 0.00 -2.05 | 0.00 0.00 -0.02 | 0.04 0.05 | -1.52 -1.56", "Mg1 | 4.26 0.00 0.00 | -0.02 0.00 0.00 | 0.00 0.00 | 1.74 1.74", "Mg2 | -4.26 0.00 0.00 | 0.02 0.00 0.00 | 0.00 0.00 | 1.74 1.74", "Mg3 | 0.00 4.27 0.00 | 0.00 -0.04 0.00 | 0.00 0.00 | 1.74 1.74", "Mg4 | 0.00 -4.27 0.00 | 0.00 0.04 0.00 | 0.00 0.00 | 1.74 1.74"]}, "curves_in_HSE06": {"columns": "x | Q in u½Å | the cell's energy in eV above its own minimum, of Os_Mg(+2) | of Os_Mg(+1). Brackets mark a point that the curve leaves out, as one charge's electrons are changing their state there or before it, and a dash one that wasn't obtained.", "points": ["-1.72 | -1.79 | 2.616 | –", "-1.28 | -1.34 | 1.412 | –", "-0.86 | -0.89 | 0.610 | –", "-0.42 | -0.44 | 0.146 | (1.515)", "0.00 | 0.00 | 0.000 | (0.760)", "0.25 | 0.26 | 0.049 | 0.430", "0.50 | 0.52 | 0.193 | 0.190", "0.75 | 0.78 | 0.429 | 0.047", "1.00 | 1.04 | (0.737) | 0.000", "1.43 | 1.49 | (1.419) | 0.138", "1.90 | 1.98 | – | 0.599", "2.37 | 2.47 | – | 1.402", "2.87 | 2.99 | – | 2.605"]}, "host_crystal": {"primitive_cell_Å": ["2.1019 -2.1019 0.0000", "-2.1019 0.0000 -2.1019", "2.1019 2.1019 0.0000"], "supercell_matrix": [[1, 4, 5], [-1, -2, 3], [3, -2, -1]], "nearest_image_Å": 12.6, "means_over_directions_in_r²SCAN": {"optical_permittivity": 3.01, "static_permittivity": 9.8, "mean_longitudinal_optical_phonon_meV": 89}, "masses_of_one_band_and_valley_in_HSE06": {"electron": {"density_of_states": 0.36, "harmonic_mean": 0.36}, "hole": {"density_of_states": 2.3, "harmonic_mean": 0.86}}}, "notes_on_the_results": {"notes_with_values_in_HSE06_unless_they_name_another_method": ["In HSE06, DD-r²SCAN and HISS the carrier changes its orbital on the defect between the minima. The curves keep to one orbital, so barriers beyond that change are less sure."]}, "run_times": ["HSE06 relaxation and search for lower electronic states in our DFT code, 3 runs (160 atoms): 27 to 45 s each on one H100.", "HSE06 in our DFT code: both charges' relaxations, the points of both curves, and the searches for lower electronic states (160 atoms): 250 s on one H100.", "HSE06 relaxation of the perfect supercell, and band edges in the primitive cell, in our DFT code (160 atoms): 14 s on one H200.", "HSE06 electron–phonon couplings with the band edges in our DFT code (160 atoms): 172 s on one H100.", "DD-r²SCAN in our DFT code: both charges' relaxations, the points of both curves, and the searches for lower electronic states (160 atoms): 352 s on one H100.", "DD-r²SCAN relaxation of the perfect supercell, and band edges in the primitive cell, in our DFT code (160 atoms): 20 s on one H200.", "HISS in our DFT code: both charges' relaxations, the points of both curves, and the searches for lower electronic states (160 atoms): 363 s on one H100.", "HISS relaxation of the perfect supercell, and band edges in the primitive cell, in our DFT code (160 atoms): 35 s on one H200.", "r²SCAN in our DFT code: both charges' relaxations, the points of both curves, and the searches for lower electronic states (160 atoms): 1,191 s on 32 vCPUs (AMD EPYC 9755).", "r²SCAN relaxation of the perfect supercell, and band edges in the primitive cell, in our DFT code (160 atoms): 13 s on 32 vCPUs (AMD EPYC)."]}